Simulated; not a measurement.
{"formula": "CoPtNpO6", "space_group": "P-31c", "property": "orbital make-up of the electronic states", "method": {"name": "r²SCAN+U (U = 2.3 eV on Co and 1 eV on Np), with Löwdin's projections of the states", "program": "dft", "known_error": "We haven't tested it with a U on an f shell, and without a U another choice of orbitals often changes a share by 10 to 60% of itself, and typically moves a centre by 0.1 eV, or by 0.3 for an early metal's d and 0.7 for a metal's p."}, "notes": ["The DFT code projects the states on free atoms' orbitals, made orthogonal by Löwdin's method, and our own script averages over energy, so counts and shares are approximate.", "A shell's centre is the mean energy of the middle 80% of its filled states, over all its element's atoms, and its marks are the means around their 10% and 90% points. Its count includes its share of the bonds, so a formally empty shell has one too.", "What a shell has below the lowest energy that is counted, as in the 2s bands of N, O and F, is left out, so its count can be short.", "Energies are from the valence-band top, and states are counted down to −12 eV. A shell may have gaps between its marks, so its centre is a mean and needn't be a level. Weight in a distant band can pull a mark far out, and the centre too.", "The U lowers the filled states of the shell that it acts on and raises the empty ones, so these figures depend on its size.", "In reality the 5f states of Np are much changed by spin–orbit coupling and by correlation, which are left out, so their figures are only a rough guide.", "The shares of the highest filled and the lowest empty state are means over any states that are degenerate with them. Those within 0.3 eV can differ, since a flatter band nearby can outweigh that state.", "The rest of the states lies in shells that aren't named, such as most elements' outer s, or in no orbital, as between the atoms. Most metals' empty p shells aren't projected on, so their neighbours' counts and shares take in part of that weight.", "The d shell of Np is wide enough to take in part of the neighbours' states, so its weight in the filled states can be too high.", "These states are calculated without spin–orbit coupling, which would split Pt 5d.", "The remaining notes are on the crystal's structure and ground state.", "The ground state's moments on neptunium are the spins alone, without the orbital moments that spin–orbit coupling brings. The real moments on neptunium, and their order, may be quite different, or they may vanish.", "In our tests on oxides, the gap in r²SCAN with a U missed measured ones by 0.5 eV on average, and was about as often too wide as too narrow.", "r²SCAN+U can choose the wrong magnetic order, or give one to a crystal that really has none."], "caution": "The crystal's structure or ground state is in some doubt; see the notes after the results.", "values": {"filled_shells": {"Co 3d": {"electrons_per_atom": 7.1, "centre_eV": -2.92, "lower_mark_eV": -5.5, "upper_mark_eV": -0.7}, "Pt 5d": {"electrons_per_atom": 7.6, "centre_eV": -4.34, "lower_mark_eV": -6.7, "upper_mark_eV": -0.8}, "Np 6d": {"electrons_per_atom": 1.6, "centre_eV": -4.72, "lower_mark_eV": -6.8, "upper_mark_eV": -2.0}, "Np 5f": {"electrons_per_atom": 3.6, "centre_eV": -2.1, "lower_mark_eV": -4.5, "upper_mark_eV": -0.9}, "O 2p": {"electrons_per_atom": 4.7, "centre_eV": -3.54, "lower_mark_eV": -6.4, "upper_mark_eV": -1.1}}, "shares_within_0.3_eV_of_the_valence_band_top_percent": {"O 2p": 60, "Pt 5d": 18, "Co 3d": 12, "Np 5f": 7, "the rest": 3}, "shares_within_0.3_eV_of_the_conduction_band_bottom_percent": {"Np 5f": 72, "O 2p": 14, "Pt 5d": 10, "Co 3d": 1, "the rest": 2}, "shares_of_the_highest_filled_state_percent": {"O 2p": 58, "Pt 5d": 16, "Co 3d": 15, "Np 5f": 6, "Np 6d": 1, "the rest": 4}, "shares_of_the_lowest_empty_state_percent": {"Np 5f": 74, "O 2p": 12, "Pt 5d": 10, "the rest": 2}, "other_spins_edge_below_the_valence_band_top_eV": 0.32, "other_spins_edge_above_the_conduction_band_bottom_eV": 0.1, "top_and_bottom_have_opposite_spins": false}, "structure": {"cell": {"a": 5.203, "c": 9.083}, "sites": [["Co", "2b", 0, 0, 0], ["Pt", "2c", "1/3", "2/3", 0.25], ["Np", "2d", "2/3", "1/3", 0.25], ["O", "12i", 0.0091, 0.3413, 0.128]], "relaxed_in": "r²SCAN+U (U = 2.3 eV on Co and 1 eV on Np)", "starting_structure": "a calculated one from the Alexandria database"}, "ground_state": {"method": "r²SCAN+U", "program": "dft", "energy_above_hull_meV_per_atom": 66, "magnetic_order": "ferromagnetic"}, "notes_on_the_results": {"notes": ["The remaining notes are on the crystal's structure and ground state.", "The electrons with a U may settle in several states, and this is the lowest that a search found in this cell."]}, "run_times": {"this_property": ["r²SCAN+U single point with density of states (18 atoms, 108 k-points, 864-point k-mesh for the density of states, spin-polarised): 29 s on 16 vCPUs (AMD EPYC)."]}}